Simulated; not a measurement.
{"formula": "C7H15NO4", "space_group": "P2_1", "property": "refractive index and optical absorption", "method": {"name": "r²SCAN+rVV10 by independent particles, moved to HSE06's gap, without excitons, local fields, phonons or spin–orbit coupling", "program": "dft", "known_error": "In our tests on three crystals of molecules or rare-gas atoms the refractive index was 6 to 9% too high, partly because their relaxed cells are denser than the measured ones."}, "notes": ["The onsets rest on HSE06's gap, which is too narrow in such crystals, and leave out excitons, which lower a real edge and so take back much of that error, or reverse it. In our two tests, that gap lay 0.3 and 0.4 eV above the measured edge of absorption.", "Coordinates of k are in the reciprocal axes of the conventional cell.", "The remaining notes are on the crystal's structure and ground state.", "In a crystal of molecules, the gap in r²SCAN+rVV10 was typically 35 to 45% narrower than by G₀W₀ in our tests."], "structure": {"cell": {"a": 5.966, "b": 7.05, "c": 9.842, "beta": 105.64}, "sites": [["C", "2a", 0.0173, 0, 0.2238], ["C", "2a", 0.1152, 0.3451, 0.2849], ["C", "2a", 0.1278, 0.9239, 0.7813], ["C", "2a", 0.1745, 0.3069, 0.4437], ["C", "2a", 0.2041, 0.1905, 0.0774], ["C", "2a", 0.374, 0.1584, 0.4694], ["C", "2a", 0.4122, 0.1207, 0.3248], ["H", "2a", 0.0285, 0.1822, 0.5749], ["H", "2a", -0.0107, 0.9898, 0.3281], ["H", "2a", 0.0315, 0.2097, 0.0062], ["H", "2a", 0.1024, 0.8727, 0.2], ["H", "2a", 0.1462, 0.5274, 0.8542], ["H", "2a", 0.2374, 0.4503, 0.2644], ["H", "2a", 0.2334, 0.4394, 0.4998], ["H", "2a", 0.285, 0.064, 0.0482], ["H", "2a", 0.314, 0.3139, 0.0778], ["H", "2a", 0.3187, 0.0309, 0.5145], ["H", "2a", 0.3641, 0.732, 0.056], ["H", "2a", 0.4599, 0.9761, 0.3049], ["H", "2a", 0.4634, 0.7193, 0.6996], ["H", "2a", 0.4509, 0.1516, 0.813], ["H", "2a", 0.4665, 0.7101, 0.457], ["O", "2a", 0.0257, 0.7403, 0.5197], ["O", "2a", 0.1631, 0.084, 0.7331], ["O", "2a", 0.2686, 0.8349, 0.8761], ["O", "2a", 0.3859, 0.6929, 0.1533], ["N", "2a", 0.1794, 0.1628, 0.2225]], "relaxed_in": "r²SCAN+rVV10", "starting_structure": "a measured one from the Crystallography Open Database"}, "values": {"refractive_index_at_long_wavelengths": 1.59, "electronic_permittivity": 2.53, "refractive_index_at_589_nm": 1.6, "refractive_index_at_589_nm_by_polarisation": {"at 36° from a": 1.57, "along b": 1.61, "at 52° from c": 1.62}, "birefringence_at_long_wavelengths": 0.044, "birefringence_at_589_nm": 0.047, "abbe_number": 73, "onset_of_direct_absorption_at_1_per_μm_eV": 7.24, "onset_above_band_gap_eV": 0.02, "onset_of_direct_absorption_at_10_per_μm_eV": 7.9, "direct_absorption_at_589_nm_per_μm": 0, "efficiency_of_an_ideal_solar_cell_0.5_μm_thick_by_direct_absorption_percent": 0.0}, "ground_state": {"method": "r²SCAN+rVV10", "program": "dft", "energy_above_hull_meV_per_atom": 137, "magnetic_order": "none"}, "notes_on_the_results": {"notes": ["Every transition is moved up by 1.38 eV, which makes the least direct gap 7.23 eV, as in HSE06. That is also its band gap, to within 0.02 eV.", "The transition across r²SCAN+rVV10's least direct gap, at a point near k = (0.48, 0.4, −0.48), is weak: its Kane energy 2|p|²/m is 0.01 eV, as a mean over polarisations. Several states lie at each end, and the Kane energy is summed over those at one end. The first transition at that point whose mean Kane energy is 1 eV or more lies 0.75 eV higher.", "The polarisations' onsets lie close together: their spread, from where one reaches 1 per μm to where all do, is 0.05 eV.", "Up to 14 eV, the mean ε₂, smoothed by 0.1 eV, has peaks of 2.4 at 8.0 eV, 1.2 at 9.2 eV and 1.2 at 9.8 eV."]}, "run_times": {"this_property": ["HSE06 single point with band energies (54 atoms, 16 k-points, bands at 7 k-points): 28 s on 16 vCPUs (AMD EPYC).", "r²SCAN+rVV10 single point with independent-particle optics (54 atoms, 54 k-points, 189 bands, k·p interpolation between the k-points): 68 s on 16 vCPUs (Intel Xeon).", "r²SCAN+rVV10 single point with independent-particle optics (54 atoms, 54 k-points, 1 k-point for the optics, 84 empty bands): 30 s on 16 vCPUs (AMD EPYC).", "Together these used 34 vCPU-minutes."]}}